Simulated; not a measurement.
{"formula": "Ba3Al2Ge2", "space_group": "Immm", "property": "surface energy and work function", "of": {"face": "(0 0 1)", "termination": "Ba, with Ge at 0.98 Å beneath it as cut"}, "method": {"name": "r²SCAN on a slab", "program": "dft", "known_error": "In our r²SCAN tests, work functions were 0.2 eV too low on average and up to 0.7 (37 faces of 16 crystals), and five elements' mean surface energies within 21% of measurement; compounds' are untested."}, "notes": ["The surface stress is rough: in our test on one face of a metal, it went from 0.8 to 1.9 N/m with the mesh and the thickness.", "The cut breaks 17.8 Ba–Ba (4.29 Å) and 8.9 Ba–Ge (3.63 Å) bonds per nm², for the two new faces together.", "The slab is bare and stoichiometric. A learned potential (PET-OMat) chose its cut and starting positions, from which r²SCAN relaxed it. A reconstruction may have been missed, and no other thickness was tried."], "caution": "Some of these results are doubtful; see the notes after them.", "structure": {"cell": {"a": 4.348, "b": 5.165, "c": 20.018}, "sites": [["Ba", "2a", 0, 0, 0], ["Ba", "4j", 0.5, 0, 0.1839], ["Al", "4i", 0, 0, 0.4353], ["Ge", "4j", 0.5, 0, 0.3651]], "relaxed_in": "r²SCAN", "starting_structure": "a calculated one from the Materials Project", "slab": {"atoms": 14, "thickness_A": 20.0, "surface_cell": {"a": 4.35, "b": 5.17, "gamma": 90.0}}}, "values": {"surface_energy_J_per_m2": 0.32, "work_function_eV": 1.67, "tensile_surface_stress_averaged_over_directions_N_per_m": 0.9, "outer_atoms_move_out_from_slab_middle_A": {"Ba": 0.02}}, "ground_state": {"method": "r²SCAN", "program": "dft", "energy_above_hull_meV_per_atom": 0, "magnetic_order": "none"}, "notes_on_the_results": {"notes": ["The atoms of so soft a crystal can stay where the learned potential left them, with forces under the limit, so the outer atoms' moves are unsure."]}, "run_times": {"this_property": ["The learned potential PET-OMat, first guess at the structure, which DFT may not use (7 atoms): 8 s on 4 vCPUs (AMD EPYC).", "The learned potential PET-OMat, screening and relaxations of candidate slabs, 3 runs (at most 112 atoms): from 39 s (1 face) to 2.5 min (13 faces) on 16 vCPUs (AMD EPYC), summing to 3.9 min.", "r²SCAN relaxation in a fixed cell, 4 runs (cell with vacuum): from 18 s (14 atoms, 63 k-points, 4 steps) to 87 s (21 atoms, 36 k-points, 5 steps) on 16 vCPUs (AMD EPYC), summing to 3.9 min.", "r²SCAN single point, 8 runs: from 19 s (14 atoms, 143 k-points, cell with vacuum) to 94 s (21 atoms, 78 k-points, cell with vacuum) on 16 vCPUs (AMD EPYC), summing to 6.1 min.", "Together these used 3.7 vCPU-hours.", "These runs were for 4 cuts of its faces together."]}}